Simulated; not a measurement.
{"formula": "TlOsBr6", "space_group": "C2/c", "property": "relaxed structure and formation energy", "method": {"name": "r²SCAN+rVV10", "program": "our DFT code"}, "notes": ["The values with spin–orbit coupling rest on a further run, with no atom moved and the spins started along c. All the others leave it out. In our tests on six compounds, our DFT code and VASP differed by 0.01 eV per atom on average in the coupling's effect on the formation energy.", "The hull is built from a list of measured and predicted phases of these elements, in the same method. Most of those were relaxed by a learned potential and then loosely by DFT, which in a few left the potential's cell as it was.", "In our tests the cohesive energies of 22 transition metals missed by 0.4 eV per atom on average, and a compound carries its elements' errors in proportion.", "Without spin–orbit coupling, which lowers free atoms of Tl, Pb, Bi and Po, the cohesive energy is too high.", "A label such as Br1 counts that element's sites, in the structure's order.", "The formation energy is relative to hcp Tl, hcp Os and solid Br₂.", "Our list of phases has no other structure of this formula, so none was compared.", "Its gap is called direct or indirect in the zone of the magnetic cell, which is twice as large as the crystal's primitive cell and folds its bands.", "Without a U, the gap in r²SCAN+rVV10 of a compound with moments on an open d shell can be several times too narrow.", "With spin–orbit coupling a gap in r²SCAN+rVV10 is usually too narrow, so it needn't be nearer the real one than the gap without.", "The magnetic orders were compared without spin–orbit coupling, which is strong on Os, and can change which is lowest.", "r²SCAN+rVV10 can choose the wrong magnetic order, or give one to a crystal that really has none."], "caution": "Some of these results are doubtful; see the notes after them.", "structure": {"cell": {"a": 10.113, "b": 8.607, "c": 11.22, "beta": 94.82}, "sites": [["Tl", "4e", 0, 0.5146, 0.25], ["Os", "4c", 0.25, 0.25, 0], ["Br", "8f", 0.0262, 0.1737, 0.9194], ["Br", "8f", 0.1882, 0.2066, 0.2066], ["Br", "8f", 0.1834, 0.4745, 0.5072]], "relaxed_in": "r²SCAN+rVV10", "before_relaxation": {"source": "a calculated one from the Alexandria database", "space_group": "C2/c", "cell": {"a": 10.456, "b": 9.467, "c": 11.347, "beta": 92.66}, "sites": [["Tl", "4e", 0, 0.5248, 0.25], ["Os", "4c", 0.25, 0.25, 0], ["Br", "8f", 0.0291, 0.1885, 0.9302], ["Br", "8f", 0.1896, 0.2216, 0.2081], ["Br", "8f", 0.1906, 0.4946, 0.5047]]}}, "values": {"formation_energy_eV_per_atom": -0.433, "energy_above_hull_meV_per_atom": 0, "cohesive_energy_eV_per_atom": 2.91, "band_gap_eV": 0.55, "gap_is_direct": true, "least_direct_gap_eV": 0.55, "density_g_per_cm3": 5.97, "volume_Å3_per_atom": 30.41, "magnetic_order": "antiferromagnetic", "kind_of_order_is_decided_in_this_method": true, "net_moment_μB_per_formula_unit": 0.0, "formation_energy_with_spin_orbit_eV_per_atom": -0.414, "band_gap_with_spin_orbit_eV": 0.41, "dimensions_of_bonding": 3, "is_polar": false, "nearest_neighbours_Å": {"Os–Br": 2.46, "Tl–Br": 3.29}, "neighbours": {"Tl": "10 Br at 3.29 to 3.56 Å", "Os": "6 Br (2 at 2.46, 2 at 2.47 and 2 at 2.48 Å) [OsBr₆ octahedron]", "Br1": "1 Os at 2.46 Å and 1 Tl at 3.29 Å (Os–Br–Tl 91°)", "Br2": "1 Os at 2.48 Å and 2 Tl at 3.32 and 3.56 Å", "Br3": "1 Os at 2.47 Å and 2 Tl at 3.32 and 3.42 Å"}, "lowest_mixture_of_other_formulas": [{"formula": "OsBr5", "space_group": "P-1", "share_of_atoms": 0.45, "formation_energy_eV_per_atom": -0.213, "structure_is_from": "OQMD"}, {"formula": "Tl2OsBr6", "space_group": "P4/mnc", "share_of_atoms": 0.45, "formation_energy_eV_per_atom": -0.6, "structure_is_from": "OQMD"}, {"formula": "TlBr3", "space_group": "C2/m", "share_of_atoms": 0.1, "formation_energy_eV_per_atom": -0.577, "structure_is_by_analogy": true}], "energy_above_that_mixture_meV_per_atom": -10}, "notes_on_the_results": {"notes": ["DFT reaches this structure both by itself and after a learned potential has taken the relaxation's first steps. No distortion of lower symmetry was looked for, except any that an order of spins or orbitals brings, so the crystal may be unstable against one.", "Through its 10 Br, Tl shares faces with 2 Os, edges with 2 Tl and 2 Os, and corners with 4 Tl. Through its 6 Br, Os shares faces with 2 Tl, and edges with 2 Tl.", "Spin–orbit coupling changes the gap by at most a third, and on average narrows the direct gaps by under a third of the least one, so the bands are taken not to be inverted by it. Its band edges weren't searched for again with spin–orbit coupling, so its gap with that may be too wide."], "on_the_method": {"known_error": "On compounds with a large volume per atom in our tests, it missed measured formation enthalpies by 0.06 eV per atom and volumes by 1.7% on average. Its competing phases and elements may have used any of our builds. Put on one zero, their energies agreed within 0.13 meV per atom in nine of ten, but about one magnetic run in fifty ended in another state."}}, "run_times": {"relaxation_and_ground_state": ["The learned potential PET-MAD, first guess at the structure, which DFT may not use (16 atoms): 16 s on 4 vCPUs (AMD EPYC).", "Our DFT code, r²SCAN+rVV10 single point, 22 runs: from 7 s (16 atoms, 48 k-points, light settings) to 43 s (32 atoms, 32 k-points, spin-polarised, light settings) on 16 vCPUs (Intel Xeon), summing to 7.9 min.", "Our DFT code, r²SCAN+rVV10 single point (16 atoms, 16 k-points, spin-polarised): 29 s on 4 vCPUs (Intel Xeon).", "Our DFT code, r²SCAN+rVV10 relaxation, 7 runs (spin-polarised): from 8 s (16 atoms, 18 k-points, 2 steps) to 66 s (32 atoms, 48 k-points, 2 steps) on 16 vCPUs (Intel Xeon), summing to 4.4 min.", "Our DFT code, r²SCAN+rVV10 single point with band energies, 3 runs (32 atoms, spin-polarised): from 31 s (18 k-points, bands at 11 k-points) to 1.7 min (48 k-points, bands at 69 k-points) on 16 vCPUs (Intel Xeon), summing to 3.9 min.", "Our DFT code, r²SCAN+rVV10+SOC single point with band energies (32 atoms, 18 k-points, bands at 11 k-points): 4.2 min on 16 vCPUs (Intel Xeon).", "Together these used 5.5 vCPU-hours."]}}